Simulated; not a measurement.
{"material": "amorphous SiO₂/largely crystalline HfO₂ with an oxide layer of Nd", "family": "dipole layers between amorphous silica and largely crystalline hafnia", "design": {"dopant": "Nd", "codopant": null, "share": 50}, "added_cations_1e14_per_cm2": {"Nd": 7.26}, "method": "Learned potentials made this structure. NEP89 quenched the two films, and PET-MAD relaxed them, and then, with every mass set to 25 u, melted the middle of the stack at 5000 K, held it at 3200 K for 4.5 ps, cooled it to 1400 K in 9 ps and then to 100 K, and relaxed it. r²SCAN in our DFT code at 500 eV (PAW, Γ point, dipole correction) then relaxed it for up to 12 steps, towards 0.12 eV/Å. Atoms tagged 0 stayed where the potentials put them, and those tagged 2 moved as one body. The undoped stacks' and crystalline oxides' values were calculated beforehand in our DFT code, with the same PAW files. A threshold shift is the vacuum step of a blank, which is the same stack with a layer of HfO₂, less this stack's. The learned potential is poor for open 4f shells, so it melted La in place of Nd, and only the DFT relaxation tells the two apart. There Nd is trivalent, with its 4f electrons held in the core, so their levels are left out of the gap.", "check_against_measurements": "This method missed its check: for six elements, differences between mean shifts were 0.32 V off, where 0.25 was allowed and predicting no change gives 0.44. That supports a large change's direction, and not its size. The other quantities are unchecked. No measured shift was compared for Nd.", "limits": "There is no silicon channel, gate metal or fixed charge, and the layer was put at the interface by hand. The potentials have no explicit long-range electrostatics. PET-MAD's energies favour large dipoles more than r²SCAN's do, so it probably exaggerates differences between layers. The slab's free faces can set its gap. The melt's height is fixed by an assumed volume for each oxide, which the added thickness mostly repeats.", "note": "This is one small glass. Its step scatters from glass to glass by 0.6 to 1.2 V, depending on the layer, so only the mean of many is a prediction. A state's shares are as our DFT code divides it among the atoms, and another division would give other shares.", "caution": "Some of these results are doubtful; see the notes after them.", "zero_of_the_shifts": "The blank only adds HfO₂ to HfO₂, which should shift nothing, yet its vacuum step lies 0.26 ± 0.05 V from that of the stack with no layer, for an unknown cause. So the zero of these shifts is unsure by about that much, and those from the blank were mostly more negative than the measured ones.", "threshold_shift_of_all_cells_V": {"mean": -0.508, "standard_error": 0.069, "cells": 127, "mean_from_the_stack_with_no_layer": -0.242}, "r2SCAN": {"vacuum_step_hafnia_less_silica_eV": -1.068, "slab_gap_eV": 3.862, "highest_filled_state_shares": {"Si": 0.0, "O": 0.94, "Hf": 0.03, "Nd": 0.02}, "lowest_empty_state_shares": {"Si": 0.04, "O": 0.55, "Hf": 0.04, "Nd": 0.37}, "threshold_shift_V": -0.412, "largest_force_left_eV_per_angstrom": 0.106, "dopants": {"Nd": {"effective_coordination_number": 5.18, "oxygen_bond_angstrom": 2.379, "share_of_its_oxygens_on_Si": 0.58, "share_of_its_oxygens_on_Hf": 0.48}}, "Si_O_Si_bridges": 40, "oxygens_on_one_Si": 16, "O_O_bonds": 0}, "structure_from_the_learned_potentials": {"cell_angstrom": [10.5, 10.5, 29.0], "elements": "Si O Si O O O O O O Si O O Si O O O Si O O O Si O O O Si O O O O O Si O Si Si Si Si Si Si O O O O O Si Si O O O Si O O Si O Si Si O O Si O Si O O O O Si O O O O O Si O O Hf O O O O O O O O Hf Hf O Hf O O Hf O O O O O O O O O Hf Hf Hf Hf Hf Hf Hf O Hf O O O O O Hf Hf Hf Hf O O O Hf O O O Hf O O O Hf O O O O O Hf Hf O O O O Hf O Hf O O Nd Nd Nd O Nd O O O Nd Nd Nd O O O O Nd O O O O", "tags": "00101001100001000111111100000101000011100011011011010110011001000110111021122122111211212121211222121211122111121121221122221122221212211212122111111111111111111111", "positions_angstrom": [[4.132, 8.754, 5.775], [2.688, 8.373, 5.073], [0.504, 7.865, 15.246], [7.721, 10.191, 6.136], [6.712, 9.655, 10.881], [3.812, 10.216, 6.383], [1.936, 1.716, 5.893], [4.003, 2.709, 10.133], [0.516, 1.179, 13.22], [5.612, 3.394, 6.487], [0.353, 2.418, 7.983], [10.269, 0.332, 6.489], [8.254, 7.881, 8.31], [1.818, 6.948, 12.118], [8.756, 3.938, 7.745], [3.432, 5.638, 8.193], [9.342, 2.672, 8.576], [2.01, 1.226, 10.68], [4.388, 0.155, 10.263], [6.413, 1.86, 10.171], [9.979, 2.286, 13.922], [5.728, 4.563, 10.328], [10.125, 5.384, 11.571], [1.392, 6.058, 9.692], [0.407, 1.832, 6.445], [3.043, 1.366, 8.163], [9.001, 9.326, 8.293], [4.945, 4.82, 6.063], [0.233, 7.231, 5.394], [2.71, 10.399, 13.073], [9.237, 6.753, 5.833], [3.299, 7.882, 9.796], [8.638, 3.799, 6.118], [2.546, 6.866, 8.818], [3.883, 5.871, 6.638], [1.753, 7.31, 5.92], [1.275, 5.689, 11.275], [5.832, 0.542, 10.998], [4.544, 10.08, 15.383], [9.83, 2.774, 5.618], [2.514, 5.866, 5.743], [5.71, 3.415, 8.091], [9.256, 3.156, 12.732], [1.42, 10.493, 14.022], [7.04, 8.724, 5.917], [8.88, 1.434, 14.759], [0.732, 9.024, 14.122], [8.46, 1.379, 8.099], [5.503, 3.126, 9.646], [9.218, 3.188, 10.125], [4.424, 7.41, 6.663], [7.293, 8.15, 11.163], [5.634, 8.903, 5.113], [6.15, 5.469, 11.556], [9.11, 4.114, 11.444], [9.16, 6.843, 7.456], [8.917, 5.226, 5.405], [3.265, 1.268, 9.731], [8.037, 7.519, 9.856], [3.354, 1.25, 6.594], [6.888, 8.104, 7.438], [10.282, 9.654, 17.793], [7.098, 3.296, 5.822], [4.581, 2.198, 6.083], [8.854, 0.055, 7.249], [1.644, 0.616, 15.491], [0.342, 3.215, 14.899], [1.863, 7.658, 7.54], [8.125, 8.009, 12.516], [6.005, 7.087, 11.312], [5.174, 5.651, 14.439], [8.114, 7.74, 5.17], [9.216, 1.523, 23.873], [6.655, 1.311, 18.388], [8.534, 2.788, 17.78], [6.407, 1.521, 23.923], [9.217, 5.026, 23.87], [7.973, 8.601, 20.283], [1.477, 3.272, 22.111], [3.972, 8.522, 23.874], [5.268, 8.105, 19.984], [10.445, 4.5, 19.728], [5.06, 8.502, 16.455], [0.011, 10.27, 23.499], [6.573, 7.381, 17.656], [4.652, 3.231, 19.969], [3.967, 1.528, 23.869], [8.928, 6.955, 18.428], [7.844, 1.523, 22.4], [5.35, 10.207, 17.922], [4.008, 6.771, 21.914], [6.031, 1.968, 16.535], [9.223, 8.524, 23.873], [3.836, 5.815, 17.559], [3.674, 8.281, 17.988], [3.964, 5.026, 23.874], [6.406, 5.021, 23.924], [4.002, 3.279, 21.914], [6.87, 6.948, 19.645], [5.261, 6.772, 23.5], [8.344, 8.545, 17.212], [2.596, 5.024, 22.398], [8.7, 3.297, 19.686], [10.166, 6.574, 19.907], [3.655, 6.638, 19.446], [6.727, 3.273, 22.11], [0.014, 6.772, 23.495], [6.731, 5.483, 14.951], [6.564, 3.27, 19.162], [8.004, 1.402, 20.263], [10.433, 1.696, 19.487], [9.253, 3.271, 21.916], [1.486, 3.15, 19.524], [1.552, 8.733, 18.41], [7.844, 5.023, 22.399], [4.233, 9.866, 19.647], [9.256, 10.271, 21.916], [1.157, 5.023, 23.921], [0.142, 8.62, 20.032], [9.394, 10.246, 19.784], [1.157, 1.522, 23.927], [6.413, 8.524, 23.925], [6.73, 10.272, 22.108], [5.256, 3.273, 23.497], [1.477, 3.137, 17.546], [4.68, 7.167, 14.817], [6.732, 6.774, 22.113], [5.264, 10.271, 23.498], [1.48, 10.273, 22.111], [4.007, 10.269, 21.917], [1.45, 6.657, 18.877], [9.257, 6.774, 21.913], [5.371, 5.452, 19.637], [2.599, 8.524, 22.4], [2.593, 1.523, 22.4], [2.788, 1.892, 20.327], [2.825, 4.738, 20.21], [1.483, 6.774, 22.106], [9.395, 7.973, 15.605], [0.007, 3.271, 23.5], [1.518, 7.9, 16.474], [7.848, 8.523, 22.401], [1.164, 8.521, 23.923], [2.744, 8.497, 20.281], [3.45, 8.421, 11.925], [2.093, 5.206, 16.342], [8.776, 6.309, 13.869], [5.17, 5.258, 12.824], [10.272, 1.584, 16.878], [8.043, 5.249, 20.284], [4.201, 4.544, 15.148], [2.567, 0.007, 18.467], [2.704, 2.412, 12.462], [6.609, 0.582, 14.677], [3.556, 1.241, 16.774], [0.529, 6.346, 14.666], [6.988, 9.105, 15.816], [7.704, 4.962, 11.823], [4.069, 3.16, 18.106], [5.814, 4.522, 17.19], [5.24, 1.228, 19.884], [5.599, 0.936, 12.532], [1.949, 4.294, 11.729], [8.068, 10.38, 18.136]]}, "structure_after_r2SCAN": {"cell_angstrom": [10.5, 10.5, 29.0], "elements": "Si O Si O O O O O O Si O O Si O O O Si O O O Si O O O Si O O O O O Si O Si Si Si Si Si Si O O O O O Si Si O O O Si O O Si O Si Si O O Si O Si O O O O Si O O O O O Si O O Hf O O O O O O O O Hf Hf O Hf O O Hf O O O O O O O O O Hf Hf Hf Hf Hf Hf Hf O Hf O O O O O Hf Hf Hf Hf O O O Hf O O O Hf O O O Hf O O O O O Hf Hf O O O O Hf O Hf O O Nd Nd Nd O Nd O O O Nd Nd Nd O O O O Nd O O O O", "tags": "00101001100001000111111100000101000011100011011011010110011001000110111021122122111211212121211222121211122111121121221122221122221212211212122111111111111111111111", "positions_angstrom": [[4.132, 8.754, 5.775], [2.688, 8.373, 5.073], [0.509, 7.785, 15.059], [7.721, 10.191, 6.136], [6.751, 9.644, 10.943], [3.812, 10.216, 6.383], [1.936, 1.716, 5.893], [4.051, 2.668, 10.152], [0.589, 1.199, 13.133], [5.612, 3.394, 6.487], [0.353, 2.418, 7.983], [10.269, 0.332, 6.489], [8.254, 7.881, 8.31], [1.949, 6.854, 12.146], [8.756, 3.938, 7.745], [3.432, 5.638, 8.193], [9.342, 2.672, 8.576], [2.033, 1.181, 10.622], [4.455, 0.131, 10.217], [6.466, 1.842, 10.146], [10.02, 2.262, 13.866], [5.791, 4.559, 10.264], [10.136, 5.406, 11.573], [1.402, 6.065, 9.705], [0.407, 1.832, 6.445], [3.043, 1.366, 8.163], [9.001, 9.326, 8.293], [4.945, 4.82, 6.063], [0.233, 7.231, 5.394], [2.742, 10.316, 12.947], [9.237, 6.753, 5.833], [3.337, 7.879, 9.762], [8.638, 3.799, 6.118], [2.546, 6.866, 8.818], [3.883, 5.871, 6.638], [1.753, 7.31, 5.92], [1.305, 5.655, 11.285], [5.869, 0.537, 10.984], [4.598, 10.08, 15.212], [9.83, 2.774, 5.618], [2.514, 5.866, 5.743], [5.71, 3.415, 8.091], [9.265, 3.162, 12.718], [1.47, 10.463, 13.907], [7.04, 8.724, 5.917], [8.953, 1.352, 14.683], [0.718, 9.03, 14.03], [8.46, 1.379, 8.099], [5.54, 3.104, 9.642], [9.228, 3.193, 10.12], [4.424, 7.41, 6.663], [7.312, 8.121, 11.178], [5.634, 8.903, 5.113], [6.167, 5.455, 11.51], [9.136, 4.128, 11.433], [9.16, 6.843, 7.456], [8.917, 5.226, 5.405], [3.309, 1.227, 9.716], [8.029, 7.51, 9.848], [3.354, 1.25, 6.594], [6.888, 8.104, 7.438], [10.363, 9.648, 17.571], [7.098, 3.296, 5.822], [4.581, 2.198, 6.083], [8.854, 0.055, 7.249], [1.754, 0.626, 15.353], [0.341, 3.192, 14.876], [1.863, 7.658, 7.54], [8.152, 7.915, 12.51], [6.003, 7.08, 11.307], [5.116, 5.613, 14.314], [8.114, 7.74, 5.17], [9.302, 1.457, 23.669], [6.736, 1.274, 18.195], [8.609, 2.689, 17.594], [6.493, 1.455, 23.72], [9.303, 4.959, 23.667], [8.058, 8.514, 20.08], [1.563, 3.206, 21.908], [4.058, 8.456, 23.67], [5.326, 8.047, 19.758], [10.522, 4.443, 19.525], [5.116, 8.496, 16.255], [0.097, 10.204, 23.296], [6.62, 7.347, 17.448], [4.743, 3.177, 19.784], [4.053, 1.462, 23.665], [8.993, 6.894, 18.206], [7.93, 1.457, 22.197], [5.394, 10.184, 17.729], [4.094, 6.705, 21.711], [6.051, 1.961, 16.351], [9.309, 8.458, 23.67], [3.858, 5.761, 17.366], [3.719, 8.24, 17.761], [4.05, 4.96, 23.671], [6.492, 4.955, 23.721], [4.088, 3.213, 21.711], [6.924, 6.889, 19.434], [5.347, 6.706, 23.296], [8.378, 8.51, 17.028], [2.682, 4.957, 22.195], [8.778, 3.251, 19.474], [10.217, 6.522, 19.696], [3.702, 6.576, 19.225], [6.813, 3.206, 21.907], [0.1, 6.706, 23.292], [6.657, 5.402, 14.869], [6.634, 3.234, 18.937], [8.088, 1.358, 20.066], [10.523, 1.642, 19.28], [9.339, 3.205, 21.713], [1.577, 3.098, 19.333], [1.619, 8.677, 18.189], [7.93, 4.957, 22.196], [4.296, 9.819, 19.464], [9.342, 10.205, 21.712], [1.244, 4.957, 23.718], [0.213, 8.564, 19.806], [9.484, 10.2, 19.583], [1.243, 1.455, 23.724], [6.499, 8.458, 23.722], [6.816, 10.205, 21.904], [5.342, 3.207, 23.294], [1.547, 3.107, 17.357], [4.688, 7.168, 14.587], [6.818, 6.708, 21.91], [5.35, 10.205, 23.295], [1.566, 10.207, 21.908], [4.093, 10.203, 21.713], [1.504, 6.585, 18.659], [9.343, 6.708, 21.71], [5.435, 5.388, 19.395], [2.685, 8.458, 22.196], [2.679, 1.457, 22.197], [2.866, 1.824, 20.139], [2.901, 4.681, 20.025], [1.569, 6.708, 21.902], [9.407, 7.873, 15.442], [0.093, 3.205, 23.296], [1.539, 7.776, 16.279], [7.935, 8.457, 22.198], [1.25, 8.455, 23.719], [2.809, 8.435, 20.07], [3.512, 8.344, 11.907], [2.046, 5.163, 16.174], [8.74, 6.202, 13.83], [5.147, 5.175, 12.721], [10.394, 1.537, 16.748], [8.12, 5.198, 20.077], [4.093, 4.536, 15.003], [2.627, -0.042, 18.29], [2.724, 2.335, 12.369], [6.656, 0.602, 14.575], [3.639, 1.172, 16.659], [0.511, 6.263, 14.489], [7.042, 9.106, 15.636], [7.718, 4.964, 11.822], [4.097, 3.085, 17.952], [5.747, 4.461, 17.021], [5.337, 1.179, 19.706], [5.62, 0.983, 12.502], [1.908, 4.223, 11.699], [8.125, 10.314, 17.987]]}, "notes_on_the_results": {"known_limit": "Where our DFT code holds a lanthanide's 4f shell in the core, it uses pslibrary's PAW files with an added f projector. That projector was set by agreement with VASP, so a repeat in VASP isn't wholly independent. "}, "run_times": ["melt and quench of 2 cells with the learned potential PET-MAD, 64 runs (164 atoms): 2,869 to 5,592 s each on 4 vCPUs (AMD EPYC, Intel Xeon).", "r²SCAN relaxation in our DFT code, 127 runs (164 atoms): 146 to 1,504 s each on 16 vCPUs (AMD EPYC, Intel Xeon).", "HSE06 single point in our DFT code, 4 runs (164 atoms): 504 to 680 s each on 16 vCPUs (AMD EPYC, Intel Xeon)."]}